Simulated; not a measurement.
{"formula": "Sr8Rh5", "space_group": "Pm-3m", "property": "surface energy and work function", "of": {"face": "(1 0 0)", "terminations": ["half a plane of Rh, with 4 Sr at 1.83 Å beneath it as cut", "half a plane of Rh, with 4 Sr at 1.83 Å beneath it as cut"]}, "method": {"name": "r²SCAN on a slab", "program": "dft", "known_error": "In our r²SCAN tests, work functions were 0.2 eV too low on average and up to 0.7 (37 faces of 16 crystals), and five elements' mean surface energies within 21% of measurement; compounds' are untested."}, "notes": ["The surface stress is rough: in our test on one face of a metal, it went from 0.8 to 1.9 N/m with the mesh and the thickness.", "The cut leaves half of one plane on each side, and a face that ends in a whole plane can have very different values.", "The cut breaks 15.2 Sr–Rh (3.13 to 3.16 Å), 7.6 Sr–Sr (3.65 Å) and 1.9 Rh–Rh (3.63 Å) bonds per nm², for the two new faces together.", "The slab's two sides end in the same planes, but their atoms may lie differently, so its energy and stress are their means, and any pair of numbers has one for each.", "The slab is bare and stoichiometric. A learned potential (PET-OMat) chose its cut and starting positions, from which r²SCAN relaxed it, with its middle held. A reconstruction may have been missed, and no other thickness was tried."], "values": {"mean_surface_energy_J_per_m2": 0.7, "work_function_eV": [3.19, 3.31], "mean_tensile_surface_stress_averaged_over_directions_N_per_m": -1.0, "outer_atoms_move_out_from_slab_middle_A": [{"Rh": -0.8}, {"Rh": -0.74}]}, "structure": {"cell": {"a": 7.251}, "sites": [["Sr", "8g", 0.2517, 0.2517, 0.2517], ["Rh", "1a", 0, 0, 0], ["Rh", "1b", 0.5, 0.5, 0.5], ["Rh", "3c", 0, 0.5, 0.5]], "relaxed_in": "r²SCAN", "starting_structure": "a calculated one from the Materials Project", "slab": {"atoms": 26, "thickness_A": 14.5, "surface_cell": {"a": 7.25, "b": 7.25, "gamma": 90.0}}}, "ground_state": {"method": "r²SCAN", "program": "dft", "energy_above_hull_meV_per_atom": 113, "magnetic_order": "none"}, "notes_on_the_results": {"notes": ["Another cut of this face gives 0.8 J/m², as the mean of its two sides.", "Another cut of this face gives 0.73 J/m²."]}, "run_times": {"this_property": ["The learned potential PET-OMat, first guess at the structure, which DFT may not use (13 atoms): 9 s on 4 vCPUs (Intel Xeon).", "The learned potential PET-OMat, screening and relaxations of candidate slabs, 3 runs (at most 112 atoms): from 82 s (1 face) to 9.2 min (8 faces) on 16 vCPUs, summing to 13 min.", "r²SCAN relaxation in a fixed cell, 8 runs (cell with vacuum): from 32 s (26 atoms, 25 k-points, 4 steps) to 3.1 min (78 atoms, 12 k-points, 6 steps) on 16 vCPUs, summing to 10 min.", "r²SCAN single point, 10 runs: from 21 s (26 atoms, 64 k-points, cell with vacuum) to 2.5 min (78 atoms, 24 k-points, cell with vacuum) on 16 vCPUs (AMD EPYC), summing to 12 min.", "r²SCAN single point, 3 runs (13 atoms): from 67 s (576 k-points) to 2.5 min (624 k-points) on 4 vCPUs (AMD EPYC), summing to 5.7 min.", "Together these used 9.7 vCPU-hours.", "These runs were for 8 cuts of its faces together."]}}